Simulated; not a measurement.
{"material": "amorphous In₁₄Ga₈Te₇₃Se₅", "nominal_atomic_percent": {"Ga": 8.0, "In": 14.0, "Se": 5.0, "Te": 73.0}, "how_its_cells_were_made": "A learned potential (a NEP) cooled 6 melts of about 100 atoms (starting temperature 1200 K) at 0.7 K/ps, under 0.3 GPa, and another, PET-MAD, annealed them. VASP, in r²SCAN+rVV10 without spin, then relaxed each glass's atoms and volume at 0 K. The melts were cooled under a load, which was chosen to bring six trial glasses near their measured densities. So fast a quench leaves more disorder than a real glass has, and the composition may really crystallise or unmix.", "cell": "Number 3 of 6. One cell's values scatter about the glass's.", "atoms_in_the_cell": {"Ga": 8, "In": 14, "Se": 5, "Te": 73}, "structure": {"method": "A learned potential's quench, last relaxed in r²SCAN+rVV10 by our DFT code.", "cubic_cell_side_angstrom": 15.161, "positions_angstrom": {"Ga": [[10.19, 3.29, 13.29], [14.52, 8.22, 12.56], [7.5, 3.86, 11.01], [4.2, 4.15, 12.6], [2.81, 5.45, 4.08], [5.46, 0.83, 4.96], [9.08, 14.43, 5.04], [13.55, 4.01, 14.57]], "In": [[2.82, 10.99, 1.0], [7.61, 6.31, 13.93], [3.22, 13.81, 7.35], [11.11, 7.51, 14.56], [2.57, 9.53, 5.94], [5.5, 7.12, 10.97], [14.53, 9.91, 1.31], [7.14, 10.93, 5.68], [12.16, 0.44, 7.57], [4.94, 10.8, 9.48], [9.98, 11.12, 3.13], [14.95, 14.07, 9.88], [3.73, 2.22, 1.26], [7.51, 14.48, 8.28]], "Se": [[7.82, 12.73, 3.83], [5.01, 6.21, 13.65], [9.63, 5.05, 14.94], [7.62, 0.94, 6.08], [6.17, 12.3, 7.63]], "Te": [[0.99, 7.32, 4.38], [14.04, 14.28, 5.76], [1.67, 0.45, 11.56], [9.26, 2.86, 9.26], [6.28, 12.94, 14.64], [2.39, 11.31, 8.44], [8.61, 8.39, 2.51], [4.45, 1.87, 13.76], [1.67, 2.69, 9.6], [6.03, 0.89, 2.36], [1.6, 4.65, 11.99], [4.75, 2.96, 6.29], [3.62, 7.22, 7.44], [0.94, 0.41, 7.62], [8.31, 6.4, 11.17], [9.03, 9.89, 9.4], [9.53, 7.51, 5.21], [9.1, 5.09, 7.47], [11.5, 6.98, 2.21], [10.76, 0.32, 3.34], [8.57, 8.89, 14.66], [0.25, 5.99, 6.8], [3.42, 5.04, 1.54], [10.1, 13.59, 7.34], [5.09, 4.24, 10.12], [1.75, 8.41, 1.44], [5.61, 10.0, 12.13], [12.92, 5.99, 12.86], [10.97, 13.51, 11.46], [14.2, 8.75, 10.01], [14.07, 3.67, 3.53], [10.49, 12.09, 0.44], [14.61, 1.32, 1.68], [14.63, 14.06, 14.92], [1.91, 8.11, 13.22], [5.04, 9.48, 4.3], [6.11, 8.43, 8.26], [12.7, 9.26, 3.34], [8.59, 14.03, 0.54], [2.11, 3.51, 5.64], [14.05, 5.56, 1.56], [5.58, 11.04, 1.44], [5.17, 6.58, 4.89], [12.55, 0.5, 10.46], [13.08, 7.58, 6.54], [8.12, 2.67, 1.73], [0.8, 3.1, 14.19], [5.89, 6.36, 1.99], [8.08, 4.53, 3.69], [12.26, 11.09, 10.45], [2.28, 11.33, 13.42], [11.96, 2.0, 14.65], [14.6, 11.93, 11.71], [4.83, 0.39, 9.07], [12.16, 7.05, 9.03], [4.09, 13.81, 4.73], [10.34, 3.91, 5.35], [13.01, 9.79, 14.09], [12.24, 13.19, 3.65], [13.55, 12.34, 7.81], [2.08, 14.11, 14.05], [7.97, 2.11, 12.88], [11.14, 4.23, 10.98], [4.93, 13.67, 11.13], [2.73, 7.81, 10.51], [8.26, 10.94, 11.75], [7.83, 13.88, 11.21], [1.92, 0.67, 2.75], [0.51, 12.39, 2.17], [14.05, 3.29, 9.7], [13.03, 3.15, 7.13], [0.69, 11.3, 4.87], [9.84, 10.12, 6.05]]}}, "density": {"method": "The volume that VASP's r²SCAN+rVV10 gave after the learned potential's quench.", "known_error": "It was about 4% under the measured density in 32 chalcogenide glasses and films.", "g_per_cm3": 5.66}, "thermal_conductivity": {"method": "Calculated by the harmonic theory of Allen and Feldman, in r²SCAN+rVV10 without spin, by our plane-wave PAW DFT code. That relaxed the cell's atoms again at its volume, to 0.003 eV/Å, and found its force constants by perturbation theory, at 420 eV and Γ. They were interpolated to 4×4×4 wavevectors. The long-ranged forces of the Born charges are left out in this cell, where the filled and empty levels at that k-point, which may be a defect's, lie within 0.5 eV, and the levels there are smeared by 0.05 eV. A mode's diffusivity sums its couplings to the others by the heat flux, and we gave that sum's delta function a Gaussian's standard deviation of 0.28 meV, which is four spacings of the lower half of the modes. The modes have Bose–Einstein statistics, and the structure is frozen at every temperature. Anharmonicity, the long free paths of sound waves, any electrons' heat and a film's interfaces are left out.", "known_error": "It usually reads low, and it failed its check on changes. For about 35 chalcogenide glasses and films at room temperature, it gave a median of about 0.75 of the measured value, and 0.6 to 1.15 for eight in ten. Most bulk selenides read about 0.7, as did Ge₂Sb₂Te₅, the best-measured film, while one laboratory's films and two Te-rich glasses mostly read high. It followed the changes among bulk Ge–Ga–Se glasses, but among like tellurides it did worse than assuming none. Other temperatures are unchecked, and many such glasses soften or crystallise below 600 K.", "at_300_k_w_per_m_k": 0.133, "along_x_y_and_z_at_300_k_w_per_m_k": [0.143, 0.125, 0.13], "by_temperature_w_per_m_k": {"100 K": 0.125, "150 K": 0.13, "200 K": 0.131, "250 K": 0.132, "300 K": 0.133, "400 K": 0.133, "500 K": 0.133, "600 K": 0.133}}, "run_times": ["r²SCAN+rVV10 relaxation, perturbation theory and Allen–Feldman sums in our DFT code (100 atoms): 4,262 s on 16 vCPUs (AMD EPYC)."]}